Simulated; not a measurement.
{"formula": "Cs3LiBr4", "space_group": "Pnma", "property": "orbital make-up of the electronic states", "method": {"name": "r²SCAN+rVV10, with Löwdin's projections of the states", "program": "our DFT code", "known_error": "In our tests on 61 crystals, our DFT code and VASP agreed within 0.05 eV on a centre and 1 point on a share nine times in ten, but another choice of orbitals often changes a share by 10 to 60% of itself, and typically moves a centre by 0.1 eV, or by 0.3 for an early metal's d and 0.7 for a metal's p."}, "notes": ["Our DFT code projects the states on free atoms' orbitals, made orthogonal by Löwdin's method, and our own script averages over energy, so counts and shares are approximate.", "A shell's centre is the mean energy of the middle 80% of its filled states, over all its element's atoms, and its marks are the means around their 10% and 90% points. Its count includes its share of the bonds, so a formally empty shell has one too.", "Energies are from the valence-band top, and states are counted down to −17 eV. A shell may have gaps between its marks, so its centre is a mean and needn't be a level. Weight in a distant band can pull a mark far out, and the centre too.", "The shares of the highest filled and the lowest empty state are means over any states that are degenerate with them. Those within 0.3 eV can differ, since a flatter band nearby can outweigh that state.", "The empty d shell of Cs isn't projected on, so the other atoms' shares take in part of that weight.", "These states are calculated without spin–orbit coupling, which would split Br 4p and Cs 5p.", "The remaining notes are on the crystal's structure and ground state.", "The gap of a halide in r²SCAN+rVV10 is typically 25 to 35% too narrow, by our tests."], "caution": "Some of these results are doubtful; see the notes after them.", "structure": {"cell": {"a": 9.944, "b": 11.864, "c": 10.234}, "sites": [["Cs", "4c", 0.1196, 0.25, 0.0864], ["Cs", "8d", 0.0267, 0.543, 0.2993], ["Li", "4c", 0.2163, 0.25, 0.5172], ["Br", "4c", 0.2158, 0.25, 0.7621], ["Br", "4c", 0.4815, 0.25, 0.0808], ["Br", "8d", 0.1813, 0.5633, 0.966]], "relaxed_in": "r²SCAN+rVV10", "starting_structure": "a calculated one from the Alexandria database"}, "values": {"filled_shells": {"Cs 5p": {"electrons_per_atom": 6.0, "centre_eV": -6.65, "lower_mark_eV": -7.0, "upper_mark_eV": -6.4}, "Br 4p": {"electrons_per_atom": 5.8, "centre_eV": -0.7, "lower_mark_eV": -1.4, "upper_mark_eV": -0.2}}, "shares_within_0.3_eV_of_the_valence_band_top_percent": {"Br 4p": 98, "the rest": 2}, "shares_within_0.3_eV_of_the_conduction_band_bottom_percent": {"Br 4p": 2, "the rest": 98}, "shares_of_the_highest_filled_state_percent": {"Br 4p": 98, "the rest": 2}, "shares_of_the_lowest_empty_state_percent": {"the rest": 100}}, "ground_state": {"method": "r²SCAN+rVV10", "program": "our DFT code", "energy_above_hull_meV_per_atom": 23, "magnetic_order": "none"}, "notes_on_the_results": {"notes": ["The highest energy at which Cs 5p holds most of the states is −6.35 eV, and the next band begins 4.65 eV above that.", "The rest of the states lies in shells that aren't named, such as most elements' outer s, or in no orbital, as between the atoms. At the conduction-band bottom it is so large that the named shells are a poor description. Most metals' empty p shells aren't projected on, so their neighbours' counts and shares take in part of that weight."]}, "run_times": {"this_property": ["Our DFT code, r²SCAN+rVV10 single point with density of states (32 atoms, 3×3×3 k-mesh, 180-point k-mesh for the density of states): 2.6 min on 16 vCPUs (Intel Xeon)."]}}